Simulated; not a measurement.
{"formula": "HfZr2IrAg2Al3", "space_group": "Amm2", "property": "Bader charges", "method": {"name": "r²SCAN, with Bader's analysis of the density", "program": "our DFT code", "known_error": "In our tests on over 100 crystals, our DFT code's and VASP's mean charges of an element differed by 0.01 e in the median, and by about 0.3 e at most, in perchlorates, where our DFT code's match a calculation with all the electrons."}, "notes": ["A Bader charge is not an oxidation state: in a salt it's usually smaller, and in an alloy it also counts how the atoms share the space.", "Our own script averages the atoms' charges, and gives any maximum of the density on a bond between two like atoms of a non-metal or metalloid to those atoms.", "Electrons between the atoms, as in an electride, count as an atom's unless the density has a maximum there.", "The values leave out spin–orbit coupling."], "values": {"mean_charges_e": {"Hf": 1.59, "Zr": 1.56, "Ir": -4.17, "Ag": -2.36, "Al": 1.39}, "mean_basin_volumes_Å3": {"Hf": 15.3, "Zr": 15.2, "Ir": 34.3, "Ag": 27.5, "Al": 9.4}}, "structure": {"cell": {"a": 4.19, "b": 11.555, "c": 6.748}, "sites": [["Hf", "2a", 0, 0, 0], ["Zr", "4d", 0, 0.203, 0.3935], ["Ir", "2a", 0, 0, 0.6023], ["Ag", "4e", 0.5, 0.1643, 0.0959], ["Al", "2b", 0.5, 0, 0.3612], ["Al", "4e", 0.5, 0.1196, 0.7153]], "relaxed_in": "r²SCAN", "starting_structure": "a calculated one from the Open Quantum Materials Database"}, "ground_state": {"method": "r²SCAN", "program": "our DFT code", "energy_above_hull_meV_per_atom": 75, "magnetic_order": "none"}, "run_times": {"this_property": ["Our DFT code, r²SCAN single point with Bader charges (9 atoms, 540 k-points): 74 s on 4 vCPUs (Intel Xeon)."]}}